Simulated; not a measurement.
{"formula": "MoAl12", "space_group": "Im-3", "property": "vacancy", "of": {"defect": "Mo vacancy", "charge": 0}, "method": {"name": "r²SCAN supercell, relaxed in a fixed cell", "program": "dft", "known_error": "In 25 pure metals the vacancy's energy was 0.3 eV from the measured one on average and up to 1.1 eV off; no alloy or metallic compound was checked, and of magnetic compounds only two oxides, whose O vacancies were 0.3 and 0.9 eV too high."}, "notes": ["It is in a supercell of 52 atoms that repeats every 10.7 Å.", "In the compound the chemical potential of Mo is at most its element's, and wherever it is lower, the vacancy costs less by as much."], "structure": {"cell": {"a": 7.536}, "sites": [["Mo", "2a", 0, 0, 0], ["Al", "24g", 0, 0.1868, 0.3073]], "relaxed_in": "r²SCAN", "starting_structure": "a calculated one from the Materials Project"}, "values": {"formation_energy_with_its_atom_put_in_its_element_eV": 2.65, "the_same_with_no_atom_moved_eV": 2.73, "element_as": "bcc Mo (space group Im-3m)", "change_of_net_moment_muB": 0.0}, "ground_state": {"method": "r²SCAN", "program": "dft", "energy_above_hull_meV_per_atom": 15, "magnetic_order": "none"}, "notes_on_the_results": {"notes": ["Relaxing moves the nearest atoms: 12 Al by 0.01 Å inwards on average.", "A learned potential (PET-OMat) gave DFT its first guess, and found no other low minimum by pushing the atoms around this vacancy."]}, "run_times": {"this_property": ["The learned potential PET-OMat, relaxations of a supercell with a vacancy (51 atoms, 1 defect position): 19 s on 16 vCPUs (AMD EPYC).", "r²SCAN relaxation in a fixed cell, 2 runs (16 k-points): 9 s (51 atoms, 5 steps) and 9 s (52 atoms, 4 steps) on 16 vCPUs (AMD EPYC).", "r²SCAN single point, 3 runs (51 atoms): from 11 s (16 k-points, spin-polarised) to 17 s (6×6×6 k-mesh) on 16 vCPUs (AMD EPYC), summing to 39 s.", "r²SCAN single point, 3 runs: from 4 s (13 atoms, 4×4×4 k-mesh) to 11 s (51 atoms, 16 k-points) on 4 vCPUs (AMD EPYC), summing to 25 s.", "Together these used 22 vCPU-minutes.", "Its runs, timed or not, include those on the perfect crystal, but not any shared ones behind its element's energy."]}}